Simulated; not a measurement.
{"formula": "NaBiMnSe3", "space_group": "P2_1/m", "property": "Bader charges", "method": {"name": "r²SCAN+rVV10, with Bader's analysis of the density", "program": "our DFT code", "known_error": "In our tests on over 100 crystals, our DFT code's and VASP's mean charges of an element differed by 0.01 e in the median, and by about 0.3 e at most, in perchlorates, where our DFT code's match a calculation with all the electrons."}, "notes": ["Sites are numbered by element in the order of the structure's list, and are given only where an element's atoms differ by 0.05 e or more.", "A Bader charge is not an oxidation state: in a salt it's usually smaller, and in an alloy it also counts how the atoms share the space.", "Our own script averages the atoms' charges, and gives any maximum of the density on a bond between two like atoms of a non-metal or metalloid to those atoms.", "The values leave out spin–orbit coupling.", "The remaining notes are on the crystal's structure and ground state.", "Without spin–orbit coupling, the gap in r²SCAN+rVV10 of a compound of Pb, Bi or Po can be far wider than the real one, as it is in PbTe and Bi₂Te₃.", "With spin–orbit coupling a gap in r²SCAN+rVV10 is usually too narrow, so it needn't be nearer the real one than the gap without.", "r²SCAN+rVV10 can choose the wrong magnetic order, or give one to a crystal that really has none."], "caution": "The crystal's structure or ground state is in some doubt; see the notes after the results.", "values": {"mean_charges_e": {"Na": 0.87, "Bi": 1.16, "Mn": 1.0, "Se": -1.01}, "charges_of_unlike_sites_e": {"Se1": -1.03, "Se2": -0.91, "Se3": -1.09}, "mean_basin_volumes_Å3": {"Na": 10.4, "Bi": 24.0, "Mn": 14.2, "Se": 36.7}}, "structure": {"cell": {"a": 8.597, "b": 4.137, "c": 9.303, "beta": 99.68}, "sites": [["Na", "2e", 0.173, 0.25, 0.2087], ["Bi", "2e", 0.6596, 0.25, 0.143], ["Mn", "2e", 0.0826, 0.25, 0.5942], ["Se", "2e", 0.1039, 0.25, 0.8667], ["Se", "2e", 0.5871, 0.25, 0.8427], ["Se", "2e", 0.7926, 0.25, 0.4966]], "relaxed_in": "r²SCAN+rVV10", "starting_structure": "a calculated one from the Alexandria database"}, "ground_state": {"method": "r²SCAN+rVV10", "program": "our DFT code", "energy_above_hull_meV_per_atom": 60, "magnetic_order": "antiferromagnetic"}, "notes_on_the_results": {"notes": ["The basins leave out 3% of the cell, where the density is under 0.001 electrons per bohr³.", "The remaining notes are on the crystal's structure and ground state.", "The ground state's band edges weren't searched for again with spin–orbit coupling, so its gap with that may be too wide."]}, "run_times": {"this_property": ["Our DFT code, r²SCAN+rVV10 single point with Bader charges (24 atoms, 72 k-points, spin-polarised): 88 s on 16 vCPUs (Intel Xeon)."]}}